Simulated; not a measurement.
{"formula": "Zr3Ti2Co4", "space_group": "C2/m", "property": "electric field gradients and quadrupole couplings", "method": {"name": "r²SCAN", "program": "dft", "known_error": "In our tests on 74 crystals, none a known magnet or with a U, 83 quadrupole couplings lay typically 10% from the measured ones, but small ones can be far off, and in four salts with nearly degenerate d orbitals Fe's Mössbauer splittings were mostly 1.6 to 3 times too large."}, "notes": ["The gradients are for atoms at rest. Vzz is the tensor's principal value of largest size. A coupling is the size of eQVzz/h, for the isotope's tabulated quadrupole moment Q (Stone, IAEA, INDC(NDS)-0833, 2021). A site's number counts its element's sites in the structure's order.", "The gradients are those of the magnetic state, whose order, uneven filling of the orbitals or slight distortion can give a site a gradient or an asymmetry that the structure's symmetry forbids. Where it makes a site's atoms differ, the largest is given. An NQR line leaves out the hyperfine field of that order, which would split it.", "The remaining notes are on the crystal's structure and ground state.", "r²SCAN puts the magnetic metals Cr, Fe and Co too low in energy beside many of their compounds, so one that has been made can seem unstable, most of all where that element is among its competing phases."], "caution": "Some of these results are doubtful; see the notes after them.", "values": {"sites": {"Zr1": {"Vzz_1e21_V_per_m2": -5.87, "asymmetry": 0.66, "isotope": "91Zr", "quadrupole_coupling_size_MHz": 25.0, "highest_NQR_line_MHz": 6.99}, "Zr2": {"Vzz_1e21_V_per_m2": -4.17, "asymmetry": 0.41, "isotope": "91Zr", "quadrupole_coupling_size_MHz": 17.8, "highest_NQR_line_MHz": 5.16}, "Ti": {"Vzz_1e21_V_per_m2": 6.57, "asymmetry": 0.26, "isotope": "49Ti", "quadrupole_coupling_size_MHz": 39.2, "highest_NQR_line_MHz": 8.35}, "Co1": {"Vzz_1e21_V_per_m2": 2.54, "asymmetry": 0.7, "Vzz_axis": "along a (towards a neighbouring Zr)", "isotope": "59Co", "quadrupole_coupling_size_MHz": 25.8, "highest_NQR_line_MHz": 5.25}, "Co2": {"Vzz_1e21_V_per_m2": 1.94, "asymmetry": 0.62, "Vzz_axis": "at 49° to its shortest bond (to Ti)", "isotope": "59Co", "quadrupole_coupling_size_MHz": 19.7, "highest_NQR_line_MHz": 4.05}}}, "structure": {"cell": {"a": 9.092, "b": 3.951, "c": 8.036, "beta": 97.31}, "sites": [["Zr", "2a", 0, 0, 0], ["Zr", "4i", 0.3705, 0, 0.6145], ["Ti", "4i", 0.3238, 0, 0.2086], ["Co", "4i", 0.0813, 0, 0.6308], ["Co", "4i", 0.2944, 0, 0.9096]], "relaxed_in": "r²SCAN", "starting_structure": "a calculated one from the Alexandria database"}, "ground_state": {"method": "r²SCAN", "program": "dft", "energy_above_hull_meV_per_atom": 163, "magnetic_order": "antiferromagnetic", "kind_of_order_is_decided_in_this_method": false}, "notes_on_the_results": {"notes": ["By Löwdin's projections, Co1's d orbitals hold 7.93 electrons, and dxy + dx²−y² − (dxz + dyz)/2 − dz² is −0.01, with z along the axis of Vzz; Co2's d orbitals hold 7.92 electrons, and dxy + dx²−y² − (dxz + dyz)/2 − dz² is +0.02, with z along the axis of Vzz. These counts move charge from anions to cations, so they compare only between sites with like neighbours, and to about 0.03 electron. A positive imbalance makes Vzz more positive, but uneven p orbitals, which aren't counted, often outweigh it.", "At Zr1, Zr2 and Ti, a coarser mesh of k-points may change the gradient by up to a quarter, or by 0.04 × 10²¹ V/m² where it is small.", "The remaining notes are on the crystal's structure and ground state.", "The magnetic order is undecided, since the lowest states are too close to rank with confidence. DFT often gives a metal weak moments that the real one lacks, so this one's may not be real."]}, "run_times": {"this_property": ["r²SCAN single point with electric field gradients, 2 runs (18 atoms, spin-polarised): 2.1 min (405 k-points) and 4.3 min (756 k-points) on 16 vCPUs (Intel Xeon).", "r²SCAN single point (18 atoms, 392 k-points, spin-polarised): 2.9 min on 16 vCPUs (Intel Xeon).", "Together these used 2.5 vCPU-hours."]}}